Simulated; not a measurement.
{"formula": "Cs4AgSb2Cl12", "space_group": "R-3m", "property": "electric field gradients and quadrupole couplings", "method": {"name": "r²SCAN+rVV10", "program": "dft", "known_error": "In our tests on 74 crystals, 83 quadrupole couplings of various elements lay typically 10% from the measured ones, and within 25% four times in five, though small ones can be far off."}, "notes": ["The gradients are for atoms at rest. Vzz is the tensor's principal value of largest size. A coupling is the size of eQVzz/h, for the isotope's tabulated quadrupole moment Q (Stone, IAEA, INDC(NDS)-0833, 2021). A site's number counts its element's sites in the structure's order.", "Spin–orbit coupling is left out, which can move the gradients at and beside Sb. In our tests it moved some heavy elements' by next to nothing, and Bi's in Bi₂Se₃ by over half."], "caution": "Some of these results are doubtful; see the notes after them.", "structure": {"cell": {"a": 7.41, "c": 36.246}, "sites": [["Cs", "6c", 0, 0, 0.1249], ["Cs", "6c", 0, 0, 0.3752], ["Ag", "3a", 0, 0, 0], ["Sb", "6c", 0, 0, 0.2473], ["Cl", "18h", 0.1617, 0.8383, 0.2083], ["Cl", "18h", 0.1647, 0.8353, 0.958]], "relaxed_in": "r²SCAN+rVV10", "starting_structure": "a guess, made by putting other elements into another crystal's structure, and relaxing or resizing it with learned potentials"}, "values": {"sites": {"Cs1": {"Vzz_1e21_V_per_m2": -0.4, "asymmetry": 0.0, "isotope": "133Cs", "quadrupole_coupling_size_MHz": 0.033, "highest_NQR_line_MHz": 0.007}, "Cs2": {"Vzz_1e21_V_per_m2": 0.23, "asymmetry": 0.0, "isotope": "133Cs", "quadrupole_coupling_size_MHz": 0.019, "highest_NQR_line_MHz": 0.004}, "Ag": {"Vzz_1e21_V_per_m2": -0.25, "asymmetry": 0.0}, "Sb": {"Vzz_1e21_V_per_m2": -3.23, "asymmetry": 0.0, "isotope": "121Sb", "quadrupole_coupling_size_MHz": 42.4, "highest_NQR_line_MHz": 12.7}, "Cl1": {"Vzz_1e21_V_per_m2": 14.9, "asymmetry": 0.0, "Vzz_axis": "towards a neighbouring Sb", "isotope": "35Cl", "quadrupole_coupling_size_MHz": 29.5, "highest_NQR_line_MHz": 14.8}, "Cl2": {"Vzz_1e21_V_per_m2": 15.0, "asymmetry": 0.01, "Vzz_axis": "along its bonds to Ag and Sb", "isotope": "35Cl", "quadrupole_coupling_size_MHz": 29.6, "highest_NQR_line_MHz": 14.8}}}, "ground_state": {"method": "r²SCAN+rVV10", "program": "dft", "energy_above_hull_meV_per_atom": 0, "magnetic_order": "none"}, "notes_on_the_results": {"notes": ["By Löwdin's projections, Cl1's p orbital along the axis of Vzz holds 1.62 electrons, and the two across it 1.88 each on average; Cl2's p orbital along the axis of Vzz holds 1.67 electrons, and the two across it 1.89 each on average. These counts move charge from anions to cations, so they compare only between sites with like neighbours, and to about 0.03 electron. In our tests such counts followed large changes of a gradient, but not always those of about 10%.", "At Cs1, Cs2, Ag and Sb, a coarser mesh of k-points may change the gradient by up to a quarter, or by 0.04 × 10²¹ V/m² where it is small.", "The remaining notes are on the crystal's structure and ground state.", "The ground state's Fermi level lies about 0.2 eV below a gap of about 2.4 eV, with 1 hole between them for every 19 atoms.", "In our runs, under 1% of the halogen-rich crystals that began from a measured structure were metals without moments. So the real crystal may distort, split its valences or take moments, and have a gap, though HSE06 seldom opened one in such a metal's own structure."]}, "run_times": {"this_property": ["r²SCAN+rVV10 single point with electric field gradients, 2 runs (19 atoms): 21 s (392 k-points) and 21 s (196 k-points) on 16 vCPUs (AMD EPYC).", "r²SCAN+rVV10 single point (19 atoms, 196 k-points): 22 s on 16 vCPUs (AMD EPYC).", "Together these used 17 vCPU-minutes."]}}